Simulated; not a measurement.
{"material": "amorphous Ta₅₉Nb₂₃Al₁₈", "family": "amorphous metals", "design": {"base": "Ta", "second": "Nb", "second_percent": 23, "third": "Al", "third_percent": 18, "fourth": null, "fourth_percent": 0}, "nominal_atomic_percent": {"Al": 18.0, "Nb": 23.0, "Ta": 59.0}, "method": "The learned potential PET-MAD-S 1.6 cooled 6 melts of about 100 atoms (starting temperature 3000 to 3400 K) at 33 to 110 K/ps, with its pressure corrected to DFT's, to 45% of their starting temperature, and then to 300 K in a few ps. r²SCAN then relaxed each glass's atoms and volume at 0 K. So fast a quench leaves more disorder than a real glass has, and the composition may really crystallise or unmix. VASP then calculated the cells in r²SCAN at one k-point, without spin. A cell counts as relaxed if no force is over 0.15 eV/Å. For the moduli, our DFT code relaxed the atoms of each cell further, to a tolerance of 0.01 eV/Å, in r²SCAN at one k-point, at VASP's volume and with spin treated as in VASP. In the cells that gave moduli, atoms moved by up to 1.05 Å, so some of the moduli are of a slightly different structure from the other values'. Our DFT code then relaxed the atoms again under each of six strains, at ±1%. A cell gives no moduli if an atom then moves by over 0.15 Å. The cells that stay elastic may be stiffer than the others. One k-point is coarse for a metal, so a finer mesh could move the moduli either way. The moduli are Voigt's averages, an upper bound. Neighbours are counted within the mean of their solid-angle shells, and their means are over the atoms. The mean bond length averages each kind of bond's median. The formation energy is from the elements' crystals and molecules, whose runs had their own cutoff and k-meshes, with no correction.", "check_against_measurements": {"summary": "Against measurements on amorphous metals, this method's mean error, and its root-mean-square error in a change, were: density 3% high and 9% (31 cases); Young's modulus 9% low and 17% (58 cases, and 2 with no value). Over amorphous materials of all sorts, they were 1% high and 2% for 50 bond lengths, and 1% high and 13% for 53 coordination numbers. No formation energy or thermal conductivity was compared. Magnetisations were compared almost only for alloys rich in Fe, Co and Ni. The spins start parallel, so a dilute alloy can keep a moment here and really be no ferromagnet, as Co₄₅Y₅₅ did, with 0.12 T. Moduli for which DFT relaxed the atoms under strain, as here, weren't compared with measurements. In those that were, a learned potential proposed how the atoms shift, which relaxes them less fully, and so gives stiffer values. So this record's method is probably further below measured moduli, on average, than that comparison shows.", "properties": {"density": {"bar": "missed, with an error in a change of 9%, against a bar of 5.5% and 80% for predicting no change", "least_change_taken_as_resolved": "10%"}, "Young's modulus": {"bar": "unchecked", "least_change_taken_as_resolved": "22%"}}}, "density_g_per_cm3": {"mean": 12.273, "standard_error": 0.013, "cells": 6}, "youngs_modulus_gpa": {"mean": 131.473, "standard_error": 3.946, "cells": 5}, "mean_coordination": {"mean": 12.613, "standard_error": 0.05, "cells": 6}, "mean_bond_length_angstrom": {"mean": 2.96, "standard_error": 0.003, "cells": 6}, "formation_energy_ev_per_atom": {"mean": 0.027, "standard_error": 0.009, "cells": 6}, "reuss_lower_bound_on_youngs_modulus_gpa": 126.686, "neighbours": {"Al": {"Al": {"number": 1.296, "median_distance_angstrom": 2.716}, "Nb": {"number": 3.296, "median_distance_angstrom": 2.858}, "Ta": {"number": 6.917, "median_distance_angstrom": 2.861}}, "Nb": {"Al": {"number": 2.58, "median_distance_angstrom": 2.858}, "Nb": {"number": 2.681, "median_distance_angstrom": 3.001}, "Ta": {"number": 7.543, "median_distance_angstrom": 3.015}}, "Ta": {"Al": {"number": 2.11, "median_distance_angstrom": 2.861}, "Nb": {"number": 2.941, "median_distance_angstrom": 3.015}, "Ta": {"number": 7.825, "median_distance_angstrom": 3.005}}}, "notes_on_the_results": {"remarks": ["3 of the 6 melts showed Bragg peaks at first, and ended amorphous only when cooled again, faster.", "Cell 2 gave no elastic constants. An atom moved by over 0.15 Å under a strain of 1%, which doesn't count as elastic."]}, "run_times": ["tight r²SCAN relaxation in our DFT code, 6 runs (100 atoms): 45 to 129 s each on 16 vCPUs (AMD EPYC).", "r²SCAN relaxations in our DFT code at a strain of each sign, 31 runs (100 atoms): 70 to 265 s each on 16 vCPUs (AMD EPYC, Intel Xeon)."]}